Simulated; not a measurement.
{"film": "amorphous In–Mg oxide (In:Mg = 5:1)", "defect": "an oxygen vacancy", "series": "Oxygen vacancies in amorphous In–Mg oxide (In:Mg = 5:1), from site to site", "method": "Plane-wave PAW DFT in our DFT code, at the one k-point (¼, ¼, ¼) and at the film's own fixed lattice. r²SCAN found the structures, with the middle of a smooth cutoff at 330 eV in the searches and then at 540 eV. HSE06, DD-PBE0 and HISS are single points at those structures, at 510 eV. DD-PBE0 has 1/ε∞ = 0.254 of exact exchange, by the film's calculated ε∞, and HISS is a double range-separated hybrid. An even number of electrons was relaxed without spin, and then tested for a lower magnetic state in r²SCAN, but in the hybrids only at saddles with a narrow gap. \"HSE06, relaxed\" is no single point, but has each structure converged again in HSE06. At each charge DFT relaxed starting structures about the site, and for a full shell that stayed there a learned potential proposed more. The lowest form at the site was taken, which needn't be the lowest in the cell. Where hops were searched, it then settled, step by step, into any lower minimum that it reaches with its electrons kept, either over less than 0.2 eV or, if that minimum is no hop away, by a way no higher than its lowest hop. Values are for the settled form unless they say otherwise. A vacancy lies at that O site of the perfect film which is left over when all O are matched to those by the least movement, so it can move while trapped electrons stay on some of the same metals. An ionised one often settles at another site, and its main level then includes that move. Annealing, which wasn't done, would let an ionised one find lower sites and the glass close up further about it, and so raise its levels. Where no other start held two electrons, some moved metals or an O by 1 to 3 Å to make room for them, and how fast such a form arises is unknown. A formation energy has the Fermi level at the conduction edge, counts O from ½O₂ and H from ½H₂ at rest, and has Kumagai and Oba's correction for a charge's images. A level (q/q′) is the Fermi level at which those charges tie. Levels are counted from the same method's conduction edge in the perfect cell, with its atoms at rest, so a negative one is in the gap and a positive one in the band. That edge is at Γ, from a 2×2×2 mesh. Electrons that spread over more than a quarter of the atoms are the band's, and give no value. Atoms' shares and charges, lengths and harmonic wavenumbers are r²SCAN's. A free energy adds the ideal gas and three modes for each atom that comes or goes, and no other change in the film's vibrations or edges. To see whether the glass itself had relaxed, each full shell's form was undone, with any missing O put back in the best of up to 25 holes. A form one hop away wasn't, and may include such a gain. It's the end of one of the lowest few hops, and others may end lower. A metal counts as bonded to O and to H within 2.65 and 2.45 Å for In and 2.65 and 2.45 Å for Mg. A bond to O is broken or made if it passes that by 0.15 Å on both sides. Coordinates are in Å from the O, the vacant site, the H or the middle of two H.", "film's_making": "The film is modelled by 6 cubic and periodic cells of 145 atoms, with no surface and no hydrogen of their own. They're fully oxidised (In at +3, Mg at +2), so no cation dopes them, and they have no carriers. A learned potential cooled each from a melt, at 30 K/ps from 1,900 to 700 K, at no pressure. Its cations began mixed at random, and cells so small can't show whether they would separate. 2 more of this film's cells were dropped for beginning to crystallise. r²SCAN relaxed the cells to zero pressure, though a cube keeps a shear stress, mostly of 1 to 2 GPa, and aged them: it put a vacancy (neutral, and +2) or a proton at each O, or a hydride beside each metal atom, relaxed, undid that and relaxed again, and kept forms that were over 0.04 eV lower with no O–O or metal–metal bond. A wider search can still find lower ones. A sputtered or ALD film isn't made so, and its structure may differ.", "known_errors": "A random sample of defects was repeated, across some tens of amorphous oxides of In or Sn with various other cations. At the same structures, 34 r²SCAN levels differed in VASP by 0.03 eV, and 70 formation energies by 0.05 (root mean squares; 2 and 4% of the gap). From each method's conduction edge, 136 levels lay on average 0.53 eV higher in r²SCAN than in the RPA with G₀W₀'s edge, and 0.38 higher in HSE06 (20 and 14% of G₀W₀'s gap). DD-PBE0's and HISS's differed from the RPA's by 2 and 4% of it (root mean squares), though their gaps are 19 and 23% wider. None of those was a one-electron level, or that of a hydroxyl's own search. The following tests are of the same methods in amorphous In–Ga–Zn oxides, and not in this film. At 34 sites r²SCAN's search was repeated with twice the effort and another seed. Of their 60 forms, 49 kept their energy within 0.05 eV. Seven came out lower, by up to 0.4 eV (about 30% of r²SCAN's gap), and four higher, by up to 0.75. Forms in five compositions were relaxed again in cells eight times as large, in r²SCAN at the lower cutoff and with no new search. Some bare vacancies then gave their electrons to the band, and fell by 0.4 to 1.5 eV (30% of r²SCAN's gap or more), so the small cell can hold forms that a film wouldn't. They were all three neutral ones whose filled level lay within 0.3 eV of the conduction edge, three of 13 from there to 0.7, and seven of nine at +1 within 0.6, but none of 13 deeper forms. With electrons kept at the defect, 39 levels moved by 0.05 eV (root mean square; 4% of that gap), and 81 formation energies by 0.06, but 20 others, in which more than five atoms move over 0.5 Å, by 0.18 (15%). Where the ionised vacancy barely stays at its site, how far it settles depends on the search. ", "lab_check": "Nothing that this method gives for defects in this film has been checked against measurements. Against six measured amorphous oxides with Sn or Mg, HSE06's gaps were on average 31% too narrow, and HISS's and DD-PBE0's 12 and 15% off (root mean squares). What follows is of the same method in oxides of In, Ga and Zn alone. We found no measured thermodynamic level or formation energy of this defect in an amorphous film, so those and their trends with composition are unchecked. In crystalline ZnO, each method makes the vacancy deep, with no stable +1 charge, as is observed. Its filled level's depth there was 32% (1.0 eV) less than its absorption peak's energy in HSE06, which misses our bar of 0.8 eV, and 9 to 11% less in DD-PBE0 and HISS. With no bar set, 53 neutral vacancies' filled levels in amorphous InGaZnO₄ were compared with the mean optical depths of states in two sorts of transistor, which were put down to vacancies only by comparison with DFT. On average HSE06's were 17 and 31% too shallow, DD-PBE0's 36 and 13% too deep, and HISS's within 15%. HSE06's gap of amorphous InGaZnO₄ is 21% under measured ones, and DD-PBE0's and HISS's are 8 to 9% over.", "cell": {"atoms": "In50 Mg10 O85", "side_Å": 12.32, "film's_density_g/cm³": 6.47}, "site": "cell 3, site 91 (In4), an O that was chosen at random, apart from its cell's others", "that_O_in_the_perfect_film": {"its_metals_(and_how_many_O_each_has)": "In at 2.05 Å (4 O), In at 2.09 Å (6 O), In at 2.22 Å (6 O), In at 2.36 Å (6 O)", "Bader_charge_e": -1.26, "electron's_potential_energy_over_the_mean_at_O_eV": -0.49, "atoms_within_3.5_Å_xyz": "O 0.00 0.00 0.00; In -0.82 1.64 -0.92; In 1.45 0.87 1.22; In 1.36 -0.97 -1.47; In -0.23 -2.15 0.94; O -0.30 -2.23 -1.27; O -0.56 1.70 2.07; O 1.92 -1.85 0.68; O 2.60 0.64 -0.84; O -2.34 0.68 -1.94; O -2.95 -1.23 -0.02; O -1.78 -1.42 2.31; O 1.37 2.92 0.44; In -2.18 -1.61 -1.99; In -2.29 0.65 2.47"}, "cell's_gap_eV": {"r²SCAN": 1.24, "HSE06": 2.15, "DD-PBE0": 2.88, "HISS": 3.07, "HSE06, relaxed": 2.15}, "calculated_static_permittivity_in_the_correction": 14.6, "charges": [{"charge": "+2", "starting_structures": "27, of which 2 went to another place or bonding", "has_settled_at_another_O_site": {"its_metals_(and_how_many_O_each_has)": "In at 2.08 Å (6 O), In at 2.20 Å (6 O), In at 2.22 Å (6 O), In at 2.43 Å (6 O)", "Bader_charge_e": -1.32, "electron's_potential_energy_over_the_mean_at_O_eV": 0.71}, "from_the_chosen_site_Å": 5.83, "film's_change": {"furthest_move": "O by 1.88 Å", "move_over_0.5_Å": "5 O", "bonds_broken": "6 In–O and 1 Mg–O", "bonds_made": "8 In–O and 1 Mg–O"}, "atoms_within_3.5_Å_xyz": "O 0.13 -0.73 -1.68; In 1.66 -1.25 -0.33; In -1.97 0.65 -0.84; O 2.18 0.74 -0.96; O -2.19 0.12 1.21; O -0.95 2.33 0.10; In -1.63 -1.86 0.97; In 1.26 2.35 0.07; O 0.12 -2.77 0.25; O 0.86 1.63 2.08; O -2.37 -1.47 -1.09; O 2.24 -1.52 1.64; In 1.07 0.69 -2.91; O -1.12 1.53 -2.56; O -0.23 -1.54 2.80; In -1.53 2.08 2.08; In 1.43 -0.13 3.05", "formation_energy_eV": {"r²SCAN": 1.21, "HSE06": 1.08, "DD-PBE0": 1.73, "HISS": 1.98, "HSE06, relaxed": 1.17}, "of_which_the_images'_correction_in_r²SCAN_eV": 0.24, "formation_energy_at_the_chosen_site,_before_it_settles_eV": {"r²SCAN": 1.81, "HSE06": 1.71, "DD-PBE0": 2.36, "HISS": 2.65, "HSE06, relaxed": 1.81}}, {"charge": "+1", "starting_structures": "3, of which 3 gave electrons to the conduction band", "no_form": "r²SCAN found none here, and the hybrids weren't tried."}, {"charge": "0", "starting_structures": "35, of which 10 gave electrons to the conduction band", "trapped_electrons": {"of_the_highest_filled_level": "In with 4 O has 17% (and gains 0.52 e), In with 5 O has 11% (and gains 0.38 e)", "closest_of_those_metals": "In–In at 2.96 Å, against 3.44 in the perfect film"}, "film's_change": {"furthest_move": "O by 0.67 Å", "move_over_0.5_Å": "1 O", "bonds_broken": "2 In–O", "bonds_made": "4 In–O"}, "atoms_within_3.5_Å_xyz": "In -0.67 1.49 -0.89; In 1.12 -0.77 -1.55; In 1.56 0.73 1.17; O -0.58 1.41 1.49; O -0.38 -2.15 -1.03; O 1.75 -1.50 0.89; In -0.24 -2.32 1.12; O 2.64 0.61 -0.88; O -2.38 0.68 -1.88; O -2.99 -1.17 0.06; O 1.46 2.86 0.44; O -1.77 -1.46 2.36; In -2.24 -1.58 -1.91; In -2.28 0.64 2.44", "trapped_electrons'_Kohn–Sham_level_eV": {"r²SCAN": -0.09, "HSE06": -0.48, "DD-PBE0": -1.13, "HISS": -0.85, "HSE06, relaxed": -0.7}, "formation_energy_eV": {"r²SCAN": 2.95, "HSE06": 2.81, "DD-PBE0": 2.86, "HISS": 3.44, "HSE06, relaxed": 2.78}}], "level_(+2/0)_from_the_conduction_edge_eV": {"r²SCAN": 0.87, "HSE06": 0.87, "DD-PBE0": 0.56, "HISS": 0.73, "HSE06, relaxed": 0.8}, "stable_charge_at_the_conduction_edge,_before_any_hop": {"r²SCAN": "+2", "HSE06": "+2", "DD-PBE0": "+2", "HISS": "+2", "HSE06, relaxed": "+2"}, "those_methods_agree_on_it": true, "levels_with_every_charge_at_the_chosen_site_eV": {"(+2/0)": {"r²SCAN": 0.57, "HSE06": 0.55, "DD-PBE0": 0.25, "HISS": 0.39, "HSE06, relaxed": 0.48}}, "notes": ["At charge 0, in r²SCAN, the highest filled level lies over the conduction edge or within 0.3 eV of it, so in a larger cell the band may take its electrons.", "At charge 0, r²SCAN's search found a way under 0.2 eV high on which it gives electrons to the conduction band."], "note_on_the_runs": "A run of rough relaxations has up to four, with the time of all and the steps of the longest.", "run_times": ["rough r²SCAN relaxations of a search, in our DFT code, 29 runs (144 to 145 atoms): 104 to 1,491 s each on 4 vCPUs (AMD EPYC, Intel Xeon).", "relaxations with a learned potential, and not DFT, 2 runs (144 atoms): 6 to 8 s each on one shared H100.", "r²SCAN relaxation and single point, in our DFT code, 4 runs (144 to 145 atoms): 116 to 427 s each on 8 vCPUs (AMD EPYC, Intel Xeon).", "single points in HSE06, DD-PBE0, HISS, with the search for lower states, in our DFT code, 4 runs (144 to 145 atoms): 34 to 69 s each on one H100.", "HSE06 relaxation and single point, in our DFT code, 4 runs (144 to 145 atoms): 19 to 30 s each on one H100.", "the molecule O₂ in each method, in our DFT code (2 atoms): 59 s on one H200.", "r²SCAN force constants by finite differences, in our DFT code (145 atoms): 327 s on 8 vCPUs (Intel Xeon).", "single points in r²SCAN, HSE06, DD-PBE0, HISS, with the search for lower states, in our DFT code (145 atoms): 125 s on one H100.", "single points in HSE06, with the search for lower states, in our DFT code (145 atoms): 32 s on one H100."]}